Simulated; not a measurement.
{"formula": "Sc2Ru5P3", "space_group": "Cmc2_1", "property": "electric field gradients and quadrupole couplings", "method": {"name": "r²SCAN", "program": "dft", "known_error": "In our tests on 74 crystals, 83 quadrupole couplings of various elements lay typically 10% from the measured ones, and within 25% four times in five, though small ones can be far off."}, "notes": ["The gradients are for atoms at rest. Vzz is the tensor's principal value of largest size. A coupling is the size of eQVzz/h, for the isotope's tabulated quadrupole moment Q (Stone, IAEA, INDC(NDS)-0833, 2021). A site's number counts its element's sites in the structure's order."], "caution": "Some of these results are doubtful; see the notes after them.", "values": {"sites": {"Sc1": {"Vzz_1e21_V_per_m2": -1.28, "asymmetry": 0.31, "Vzz_axis": "at 19° to its shortest bond (to P)", "isotope": "45Sc", "quadrupole_coupling_size_MHz": 6.84, "highest_NQR_line_MHz": 1.45}, "Sc2": {"Vzz_1e21_V_per_m2": -1.77, "asymmetry": 0.96, "Vzz_axis": "along a", "isotope": "45Sc", "quadrupole_coupling_size_MHz": 9.4, "highest_NQR_line_MHz": 1.82}, "Ru1": {"Vzz_1e21_V_per_m2": -4.37, "asymmetry": 0.72, "isotope": "101Ru", "quadrupole_coupling_size_MHz": 48.6, "highest_NQR_line_MHz": 13.5}, "Ru2": {"Vzz_1e21_V_per_m2": 5.56, "asymmetry": 0.3, "isotope": "101Ru", "quadrupole_coupling_size_MHz": 61.8, "highest_NQR_line_MHz": 18.2}, "Ru3": {"Vzz_1e21_V_per_m2": 6.62, "asymmetry": 0.07, "isotope": "101Ru", "quadrupole_coupling_size_MHz": 73.6, "highest_NQR_line_MHz": 22.1}, "Ru4": {"Vzz_1e21_V_per_m2": -1.85, "asymmetry": 0.66, "isotope": "101Ru", "quadrupole_coupling_size_MHz": 20.6, "highest_NQR_line_MHz": 5.77}, "Ru5": {"Vzz_1e21_V_per_m2": -5.19, "asymmetry": 0.11, "isotope": "101Ru", "quadrupole_coupling_size_MHz": 57.7, "highest_NQR_line_MHz": 17.3}, "P1": {"Vzz_1e21_V_per_m2": -1.76, "asymmetry": 0.63}, "P2": {"Vzz_1e21_V_per_m2": -3.01, "asymmetry": 0.79}, "P3": {"Vzz_1e21_V_per_m2": -1.85, "asymmetry": 0.25}}}, "structure": {"cell": {"a": 3.971, "b": 23.118, "c": 6.164}, "sites": [["Sc", "4a", 0, 0.0205, 0], ["Sc", "4a", 0, 0.327, 0.0198], ["Ru", "4a", 0, 0.0962, 0.3551], ["Ru", "4a", 0, 0.2064, 0.8156], ["Ru", "4a", 0, 0.2076, 0.2412], ["Ru", "4a", 0, 0.3697, 0.5378], ["Ru", "4a", 0, 0.4436, 0.1594], ["P", "4a", 0, 0.1085, 0.7376], ["P", "4a", 0, 0.2716, 0.5289], ["P", "4a", 0, 0.4566, 0.7856]], "relaxed_in": "r²SCAN", "starting_structure": "a calculated one from the Alexandria database"}, "ground_state": {"method": "r²SCAN", "program": "dft", "energy_above_hull_meV_per_atom": 76, "magnetic_order": "none"}, "notes_on_the_results": {"notes": ["At Ru1, Ru2, Ru3, Ru4, Ru5, P1, P2 and P3, a coarser mesh of k-points may change the gradient by up to a quarter, or by 0.04 × 10²¹ V/m² where it is small.", "Where the asymmetry is near 1, Vzz's sign and axis say little."]}, "run_times": {"this_property": ["r²SCAN single point with electric field gradients, 2 runs (20 atoms): 37 s (360 k-points) and 72 s (972 k-points) on 16 vCPUs."]}}